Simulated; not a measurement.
{"formula": "Na2CdSnS4", "space_group": "C2", "property": "formation and cohesive energy", "units": {"formation energy": "eV per atom", "cohesive energy": "eV per atom"}, "notes": ["These energies are for 0 K, without zero-point motion, and without spin–orbit coupling unless their method names it.", "The starting structure is a calculated one from the Materials Project, with 8 atoms in the primitive cell.", "A method without structure_from relaxed the crystal itself. Its time sums all of its runs on this crystal, with any search of magnetic orders. A method with structure_from starts from that ground state, whose runs its time leaves out, and so does one with relaxed_again_from, which then relaxes the crystal by its own method. Runs on elements and free atoms, which many crystals share, are mostly left out too. Machines differ, so like runs' times can differ severalfold. K-points are counted before symmetry."], "calculated": {"the local density approximation": [{"method": "LDA", "program": "our DFT code", "notes": ["Its PAW files were made for PBE, and in tests two programs' LDA formation energies typically differed by 0.01 eV per atom, and by 0.02 in oxides."], "values": {"formation energy": -0.785}, "vCPU_hours": 0.13, "longest_run": "Our DFT code, LDA relaxation (8 atoms, 48 k-points, 4 steps): 20 s on 4 vCPUs (Intel Xeon)"}], "GGAs": [{"method": "BLYP", "program": "our DFT code", "values": {"formation energy": -0.875}, "vCPU_hours": 0.086, "longest_run": "Our DFT code, BLYP relaxation (8 atoms, 48 k-points, 6 steps): 14 s on 4 vCPUs (AMD EPYC)"}, {"method": "PBE", "program": "VASP 6.6.1", "values": {"formation energy": -0.801}}, {"method": "PBE", "program": "our DFT code", "values": {"formation energy": -0.805}, "vCPU_hours": 0.073, "longest_run": "Our DFT code, PBE relaxation (8 atoms, 48 k-points, 6 steps): 12 s on 4 vCPUs (AMD EPYC)"}, {"method": "PBEsol", "program": "our DFT code", "values": {"formation energy": -0.781}, "vCPU_hours": 0.088, "longest_run": "Our DFT code, PBEsol relaxation (8 atoms, 48 k-points, 6 steps): 17 s on 4 vCPUs (AMD EPYC)"}, {"method": "PBEsol", "program": "VASP 6.6.1", "values": {"formation energy": -0.778}}, {"method": "revPBE", "program": "our DFT code", "values": {"formation energy": -0.787}, "vCPU_hours": 0.076, "longest_run": "Our DFT code, revPBE relaxation (8 atoms, 48 k-points, 7 steps): 14 s on 4 vCPUs (AMD EPYC)"}, {"method": "RPBE", "program": "our DFT code", "values": {"formation energy": -0.79}, "vCPU_hours": 0.087, "longest_run": "Our DFT code, RPBE relaxation (8 atoms, 48 k-points, 7 steps): 16 s on 4 vCPUs (AMD EPYC)"}], "GGAs with dispersion forces": [{"method": "BEEF-vdW", "program": "VASP 6.6.1", "values": {"formation energy": -0.839}}, {"method": "optB86b-vdW", "program": "VASP 6.6.1", "values": {"formation energy": -0.82}}, {"method": "optB88-vdW", "program": "VASP 6.6.1", "values": {"formation energy": -0.862}}, {"method": "PBE+D3", "program": "our DFT code", "values": {"formation energy": -0.814}, "vCPU_hours": 0.15, "longest_run": "Our DFT code, PBE+D3 relaxation (8 atoms, 192 k-points, 5 steps): 22 s on 16 vCPUs (Intel Xeon)"}, {"method": "rev-vdW-DF2", "program": "VASP 6.6.1", "values": {"formation energy": -0.82}}, {"method": "revPBE+D3", "program": "our DFT code", "caution": "Some of these results are doubtful; see the notes after them.", "values": {"formation energy": -0.855}, "vCPU_hours": 0.064, "longest_run": "Our DFT code, revPBE+D3 relaxation (8 atoms, 48 k-points, 12 steps): 16 s on 4 vCPUs (AMD EPYC)", "notes_on_the_results": {"notes": ["Its relaxation moved far from the starting structure, so its bonding may differ from the real crystal's."]}}, {"method": "rVV10", "program": "VASP 6.6.1", "values": {"formation energy": -0.828}}, {"method": "vdW-DF-cx", "program": "VASP 6.6.1", "caution": "Some of these results are doubtful; see the notes after them.", "values": {"formation energy": -0.806}, "notes_on_the_results": {"notes": ["Its relaxation moved far from the starting structure, so its bonding may differ from the real crystal's."]}}, {"method": "vdW-DF2", "program": "VASP 6.6.1", "values": {"formation energy": -0.91}}, {"method": "vdW-DF3-opt2", "program": "VASP 6.6.1", "values": {"formation energy": -0.813}}], "meta-GGAs": [{"method": "LAK", "program": "VASP 6.6.1", "values": {"formation energy": -1.016}}, {"method": "MS2", "program": "VASP 6.6.1", "values": {"formation energy": -0.867}}, {"method": "OFR2", "program": "VASP 6.6.1", "notes": ["In our tests this functional took one or more elements, which it isn't run on, to energies that seem too low by over 0.1 eV per atom. A compound could do the same."], "values": {"formation energy": -0.841}}, {"method": "r²SCAN", "program": "our DFT code", "values": {"formation energy": -0.951, "cohesive energy": 3.24}, "vCPU_hours": 0.15, "longest_run": "Our DFT code, r²SCAN relaxation (8 atoms, 180 k-points, 2 steps): 25 s on 4 vCPUs (Intel Xeon 6975P-C)"}, {"method": "r²SCAN", "program": "VASP 6.6.1", "values": {"formation energy": -0.957, "cohesive energy": 3.23}}, {"method": "r²SCAN", "program": "ABINIT 10.8.3", "values": {"formation energy": -0.953}}, {"method": "r²SCAN+D3", "program": "our DFT code", "values": {"formation energy": -0.955}, "vCPU_hours": 0.15, "longest_run": "Our DFT code, r²SCAN+D3 relaxation (8 atoms, 192 k-points, 5 steps): 20 s on 16 vCPUs (AMD EPYC)"}, {"method": "r²SCAN+D4", "program": "our DFT code", "values": {"formation energy": -0.954}, "vCPU_hours": 0.094, "longest_run": "Our DFT code, r²SCAN+D4 relaxation (8 atoms, 48 k-points, 13 steps): 24 s on 4 vCPUs (AMD EPYC)"}, {"method": "r²SCAN+rVV10", "program": "our DFT code", "values": {"formation energy": -0.938, "cohesive energy": 3.36}, "vCPU_hours": 0.1, "longest_run": "Our DFT code, r²SCAN+rVV10 single point with band energies (8 atoms, 48 k-points, bands at 109 k-points): 24 s on 4 vCPUs (Intel Xeon 6975P-C)"}, {"method": "SCAN", "program": "VASP 6.6.1", "values": {"formation energy": -0.933}}, {"method": "r²SCAN+rVV10, corrected for spin–orbit coupling", "program": "our DFT code", "structure_from": "r²SCAN+rVV10", "spin_orbit_shift_from": {"formation energy": "r²SCAN+rVV10+SOC in our DFT code"}, "values": {"formation energy": -0.936}, "vCPU_hours": 0.013, "longest_run": "Our DFT code, r²SCAN+rVV10+SOC single point with band energies (8 atoms, 3×3×3 k-mesh, bands at 9 k-points): 12 s on 4 vCPUs (AMD EPYC 9R45)"}, {"method": "r²SCAN, corrected for spin–orbit coupling", "program": "our DFT code", "structure_from": "r²SCAN", "spin_orbit_shift_from": {"formation energy": "r²SCAN+SOC in our DFT code"}, "values": {"formation energy": -0.949}, "vCPU_hours": 0.027, "longest_run": "Our DFT code, r²SCAN+SOC single point with band energies (8 atoms, 3×3×3 k-mesh, bands at 10 k-points): 24 s on 4 vCPUs (Intel Xeon)"}], "hybrid functionals": [{"method": "B3LYP", "program": "our DFT code", "values": {"formation energy": -0.967}, "vCPU_hours": 0.61, "longest_run": "Our DFT code, B3LYP relaxation (8 atoms, 3×3×3 k-mesh, 6 steps): 62 s on 16 vCPUs (Intel Xeon)"}, {"method": "HSE06", "program": "our DFT code", "values": {"formation energy": -0.898}, "vCPU_hours": 0.36, "longest_run": "Our DFT code, r²SCAN single point (8 atoms, 180 k-points): 27 s on 4 vCPUs (Intel Xeon Platinum 8488C)"}, {"method": "HSE06", "program": "VASP 6.6.1", "values": {"formation energy": -0.891}}, {"method": "HSE06+D3", "program": "our DFT code", "values": {"formation energy": -0.916}, "vCPU_hours": 0.44, "longest_run": "Our DFT code, HSE06+D3 relaxation (8 atoms, 3×3×3 k-mesh, 5 steps): 42 s on 16 vCPUs (Intel Xeon)"}, {"method": "HSEsol", "program": "our DFT code", "values": {"formation energy": -0.887}, "vCPU_hours": 0.96, "longest_run": "Our DFT code, HSEsol relaxation (8 atoms, 3×3×3 k-mesh, 4 steps): 2.0 min on 16 vCPUs (Intel Xeon)"}, {"method": "PBE0", "program": "our DFT code", "values": {"formation energy": -0.908}, "vCPU_hours": 0.48, "longest_run": "Our DFT code, PBE0 relaxation (8 atoms, 3×3×3 k-mesh, 5 steps): 56 s on 16 vCPUs (Intel Xeon)"}, {"method": "r²SCAN0", "program": "our DFT code", "values": {"formation energy": -0.998}, "vCPU_hours": 0.43, "longest_run": "Our DFT code, r²SCAN0 single point with band energies (8 atoms, 48 k-points, bands at 2 k-points): 32 s on 16 vCPUs (Intel Xeon)"}, {"method": "r²SCANh", "program": "our DFT code", "values": {"formation energy": -0.971}, "vCPU_hours": 0.34, "longest_run": "Our DFT code, r²SCAN single point (8 atoms, 180 k-points): 29 s on 4 vCPUs (Intel Xeon)"}, {"method": "HSE06, corrected for spin–orbit coupling", "program": "our DFT code", "structure_from": "HSE06", "spin_orbit_shift_from": {"formation energy": "r²SCAN+SOC in our DFT code"}, "values": {"formation energy": -0.896}, "vCPU_hours": 0.22, "longest_run": "Our DFT code, HSE06+SOC single point (8 atoms, 16 k-points): 47 s on 16 vCPUs (Intel Xeon)"}]}, "without_a_value": [{"methods": ["AM05 in VASP"], "why": "It ran, and gave no value of this that we count. Its report says: Elemental S couldn't be calculated in AM05, so there is no formation energy."}, {"methods": ["revTPSS in VASP"], "why": "Our set-up doesn't run it."}, {"methods": ["r²SCAN-L in VASP"], "why": "Our set-up doesn't run it."}], "notes_on_the_results": {"notes_on_several_methods": [{"methods": ["LDA", "BLYP", "PBE", "PBEsol", "revPBE", "RPBE", "BEEF-vdW", "optB86b-vdW", "optB88-vdW", "PBE+D3", "rev-vdW-DF2", "rVV10", "vdW-DF2", "vdW-DF3-opt2", "LAK", "MS2", "OFR2", "r²SCAN", "r²SCAN+D3", "r²SCAN+D4", "r²SCAN+rVV10", "SCAN", "r²SCAN+rVV10, corrected for spin–orbit coupling", "r²SCAN, corrected for spin–orbit coupling", "B3LYP", "HSE06", "HSE06+D3", "HSEsol", "PBE0", "r²SCAN0", "r²SCANh", "HSE06, corrected for spin–orbit coupling"], "note": "Its relaxed structure has space group I-4."}]}}